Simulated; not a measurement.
{"formula": "Sr2InGa2", "space_group": "P4/mbm", "property": "plasma frequency and Fermi velocity", "method": {"name": "r²SCAN", "program": "The DFT code and BoltzTraP2 26.3.1", "known_error": "In our tests on 28 metals, its plasma frequencies missed the measured ones by 13% in the median and were mostly too high, most of all in the magnets Fe and FeSn, at 1.7 and 2.6 times the measured."}, "notes": ["BoltzTraP2 interpolated the bands from 3276 irreducible k-points. The sums over the Fermi surface are at 300 K, without spin–orbit coupling. The plasma frequency is Drude's, unscreened. All electrons are taken to have one mean free path λ, which isn't calculated. Correlations that make electrons heavier are left out."], "structure": {"cell": {"a": 7.516, "c": 5.001}, "sites": [["Sr", "4g", 0.1818, 0.6818, 0], ["In", "2b", 0, 0, 0.5], ["Ga", "4h", 0.3799, 0.8799, 0.5]], "relaxed_in": "r²SCAN", "starting_structure": "a calculated one from the Alexandria database"}, "values": {"plasma_frequency_eV": 3.9, "rms_fermi_velocity_1e5_m_per_s": 4.66, "resistivity_times_mean_free_path_1e-16_ohm_m2": 17.4, "lowest_plasma_frequency_eV": 2.08, "highest_plasma_frequency_eV": 4.54, "resistivity_times_mean_free_path_along_best_axis_1e-16_ohm_m2": 13.6, "resistivity_times_mean_free_path_along_worst_axis_1e-16_ohm_m2": 39.0}, "ground_state": {"method": "r²SCAN", "program": "dft", "energy_above_hull_meV_per_atom": 138, "magnetic_order": "none"}, "notes_on_the_results": {"notes": ["The plasma frequency is 4.54 eV in the ab plane and 2.08 along c, with a root mean square of 3.90. On their own k-mesh, these sums have 0.76 states per eV and atom at the Fermi level.", "The resistivity times λ is 13.6 × 10⁻¹⁶ Ω m² in the ab plane and 39.0 along c, with a harmonic mean of 17.4."]}, "run_times": {"this_property": ["r²SCAN single point with band energies (10 atoms, 160 k-points, bands at 36 k-points): 35 s on 4 vCPUs (Intel Xeon).", "r²SCAN single point with band energies, 11 runs (10 atoms, 160 k-points): from 8 s (bands at 90 k-points) to 64 s (bands at 1,638 k-points) on 16 vCPUs, summing to 4.8 min.", "BoltzTraP2, band interpolation and Boltzmann transport, 5 runs (10 atoms, 6 bands): from 3 s (36 irreducible k-points) to 17 s (1,215 irreducible k-points) on 4 vCPUs (AMD EPYC), summing to 36 s.", "BoltzTraP2, band interpolation and Boltzmann transport (10 atoms, 6 bands, 3,276 irreducible k-points): 64 s on 32 vCPUs (AMD EPYC).", "Together these used 1.9 vCPU-hours."]}}